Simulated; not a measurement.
{"property": "hyperfine couplings of a paramagnetic defect, as ESR and ENDOR would see them", "host": "zinc-blende InP", "formula": "InP", "defect": "Be on a site of In next to N on a site of P", "symbol": "Be_In–N_P", "charge": 2, "spin_S": "1/2", "method": "Every coupling is calculated by DFT, and not measured, in the plane-wave PAW program VASP 6.6.1 (a patched build), with the tensors as in Szász, Hornos, Marsman and Gali (Phys. Rev. B 88, 075202). Each is under its method's name: the screened hybrid HSE06; DD-PBE0, an unscreened hybrid with a share of 1/ε∞ = 0.103 of exact exchange (with ε∞ from r²SCAN in our DFT code); the meta-GGA r²SCAN; or the GGA PBEsol. With less exact exchange a trapped carrier tends to spread further. The cell has 216 sites, on r²SCAN's lattice from our DFT code, with one mean-value k-point, a cutoff of 400 eV and the PAW files Be_sv, In, N and P_GW. The starting structure and the spin came from an earlier search over sites, shapes and spins, in r²SCAN and HSE06 in our DFT code. HSE06 relaxed it at that spin, aiming at forces under 0.05 eV/Å. Each method was then made self-consistent at that one structure and spin, from HSE06's orbitals. To show the one k-point's error, which is probably smaller in the hybrids, PBEsol was also run on a 2×2×2 Monkhorst–Pack mesh. The contact term includes VASP's perturbative term for the core's polarisation at N, which VASP finds with a GGA's potential in every method. It leaves out the frozen core's polarisation at In and P. No quadrupole coupling is given for In, as the field gradient there depends too much on the PAW file or on spin–orbit coupling. The calculation is scalar-relativistic, with no spin–orbit coupling, and so has no g shift and no orbital term. It has no vibrations either. Nuclear spins, moments and abundances are from EasySpin's table, after Stone (IAEA INDC(NDS)-0658 and 0650).", "lab_check": "For nuclei other than transition-metal guests' own, the method passed its check against 73 measured couplings of 45 centres: HSE06's median error in a coupling's size was 7%, with 65 within 30%. DD-PBE0's was 7%, r²SCAN's 10% and PBEsol's 19%. HSE06's median error in 16 measured quadrupole couplings' sizes was 8%, and 58 of 71 centres had the point group of their source's model. Signs weren't checked, and many of the measured values were read from abstracts or from others' tables. Another 8 measured centres have no finished calculation.", "known_error": "In tests in HSE06 on a few centres, the largest coupling of the atom with the most spin changed by up to 7% in a cell twice as large (5 centres, in SiC, AlN, Si₃N₄ and HfO₂), by up to 3% with a higher cutoff and finer grids (9 centres), and by under 1% when relaxed further (10). In the first two of those tests, weaker couplings changed by up to 11% and 6%. All of those were at the Γ point. For five more centres in smaller cells of InGaZnO₄, In₂O₃ and ZnO, three of them at a mean-value point, the higher cutoff and finer grids changed none by over 4%. In narrower gaps the spin reaches further, and the errors are larger: for Se⁺ in Si, in PBEsol, 512 sites on a mesh changed the nearest Si's coupling by about 20%, and a weaker one by over a factor of two. Each PAW file was tested on a few small radicals or free ions, against all-electron X2C in PySCF in the same functional, with the coupling's operator by our own code. Each isotope below has VASP's error in a for the worst test with s-like spin, and for the worst with pure p or d spin, whose a comes from polarisation alone, where there was such a test. Those errors are percentages of the all-electron HSE06 value, and a positive one lies on the side away from zero. With p or d spin, much of r²SCAN's and PBEsol's difference from HSE06 in a is this error in the core's treatment, so b and the atoms' spins compare the functionals more fairly. The field gradients weren't tested in that way. Quadrupole couplings of B, Zn, Ga, Ge and In may be somewhat off. Searching 61 defects again, with three times the random moves, found a lower state at 7 of their 183 stable charges (4%).", "definitions": "Couplings are for H = S·A·I, with the state's whole spin S, and include the sign of the isotope's magnetic moment. The isotropic part a is the contact term. The axial part b is half of the dipolar principal value of largest size, so an axial tensor has a + 2b along its axis and a − b across it. At g = 2, 28.0 MHz splits a line by 1 mT. Vzz is the electric field gradient's principal value of largest size, and η is |Vxx − Vyy|/|Vzz|. In the methods other than HSE06, b and Vzz are from the principal values whose axes lie nearest to HSE06's. An atom's spin is the net spin, in electrons, of all the space that is nearer to it than to any other atom, so a vacancy's is shared among its neighbours. The parts by angular momentum are those within its PAW sphere, which misses much of a diffuse orbital and can take in some of a neighbour's. Places are in Å from the defect's middle. They and the axes are in the Cartesian frame of the primitive cell below. A small v is a vacancy.", "notes": ["The quadrupole coupling of Be may be somewhat too large, through its PAW file.", "In r²SCAN the a of Be is a little rough. "], "structure_in_HSE06": {"in_words": "One Be lies 0.55 Å from a 4-fold site of In, with 1 N at 1.54 Å and 2 P at 2.15 Å. One N lies between the sites, with 1 Be at 1.54 Å and 1 P at 1.62 Å. A 4-fold site of P is empty, 3.00 Å from the Be and 2.77 Å from the N. Those two atoms are 1.54 Å apart.", "atoms_as_element_x_y_z_spin": ["Be 1.16 -0.41 0.41 -0.01", "N -0.31 -0.76 0.76 0.60", "P -0.96 -1.80 1.80 0.09", "P 2.11 1.06 1.65 0.03", "P 2.11 -1.65 -1.06 0.03", "In -2.63 2.94 0.64 0.00", "In -2.63 -0.64 -2.94 0.00", "In 0.99 2.97 -2.97 0.00", "In -2.41 -3.34 0.32 0.06", "In -2.41 -0.32 3.34 0.06"]}, "spin_on_all_atoms_by_element": {"HSE06": {"Be": -0.01, "In": 0.15, "N": 0.6, "P": 0.26}, "DD-PBE0": {"Be": -0.01, "In": 0.16, "N": 0.54, "P": 0.31}, "r²SCAN": {"Be": -0.01, "In": 0.15, "N": 0.57, "P": 0.29}, "PBEsol": {"Be": 0.0, "In": 0.17, "N": 0.47, "P": 0.36}, "PBEsol on the mesh": {"Be": 0.0, "In": 0.17, "N": 0.47, "P": 0.36}}, "isotopes": {"¹⁴N": {"I": "1", "γ/2π_MHz/T": 3.078, "Q_barn": 0.02044, "natural_abundance_percent": 99.632, "tests_on_radicals": {"with s-like spin": {"all_electron_a_in_HSE06_MHz": 127, "VASP's_error_percent": {"HSE06": 2, "r²SCAN": 13, "PBEsol": 5}}, "with pure p spin": {"all_electron_a_in_HSE06_MHz": 26.2, "VASP's_error_percent": {"HSE06": 6, "r²SCAN": 67, "PBEsol": 22}}, "VASP's_error_in_b_in_HSE06_percent": 3}}, "⁹Be": {"I": "3/2", "γ/2π_MHz/T": -5.983, "Q_barn": 0.0529, "natural_abundance_percent": 100.0, "tests_on_radicals": {"with s-like spin": {"all_electron_a_in_HSE06_MHz": -180, "VASP's_error_percent": {"HSE06": 0, "r²SCAN": -8, "PBEsol": 1}}, "VASP's_error_in_b_in_HSE06_percent": -4}}, "¹¹⁵In": {"I": "9/2", "γ/2π_MHz/T": 9.386, "Q_barn": 0.77, "natural_abundance_percent": 95.71, "tests_on_radicals": {"with s-like spin": {"all_electron_a_in_HSE06_MHz": 3007, "VASP's_error_percent": {"HSE06": -1, "r²SCAN": 1, "PBEsol": 4}}, "with pure p spin": {"all_electron_a_in_HSE06_MHz": -489, "VASP's_error_percent": {"HSE06": 8, "r²SCAN": 53, "PBEsol": 2}}, "VASP's_error_in_b_in_HSE06_percent": 2}}, "³¹P": {"I": "1/2", "γ/2π_MHz/T": 17.251, "natural_abundance_percent": 100.0, "tests_on_radicals": {"with s-like spin": {"all_electron_a_in_HSE06_MHz": 1159, "VASP's_error_percent": {"HSE06": 2, "r²SCAN": -4, "PBEsol": 3}}, "with pure p spin": {"all_electron_a_in_HSE06_MHz": 131, "VASP's_error_percent": {"HSE06": 14, "r²SCAN": -21, "PBEsol": 31}}, "VASP's_error_in_b_in_HSE06_percent": -1}}}, "about_the_shells": "No symmetry was imposed on the runs. The approximate point group has those of the crystal's operations that keep the nearby atoms within 0.07 Å (0.2 Å in a flexible network, if its bonds match), and the main spins and their couplings within 15%, in HSE06 or on a mesh if one was run. Spins and tensors are averaged over it, since the supercell and its k-point often have less symmetry than the defect. Where they split like nuclei by more than that, the group found is too low. A shell is the nuclei of one element that lie about as far from the defect's middle and whose principal values match within about 5% of the largest, by symmetry or by chance. Its values are their mean, and its place, neighbours and axis are those of one of them. Only the defect's own atoms, those with the most spin and the most strongly coupled are given, and none that lies nearly as close to the defect's image in the next cell. The values are for one frozen structure, whose spin can be gathered on fewer atoms than ESR finds. A real centre that hops or tunnels between like distortions shows their average, and one on another of the host's sites may differ.", "approximate_point_group": "Cs", "shells": [{"nucleus": "¹⁴N", "count": 1, "role": "the defect's own and the one with the most spin in HSE06", "place_Å": "-0.31 -0.76 0.76", "neighbours": "1 Be at 1.54 Å and 1 P at 1.62 Å", "spin_on_each_atom": {"HSE06": 0.596, "DD-PBE0": 0.536, "r²SCAN": 0.571, "PBEsol": 0.468, "PBEsol on the mesh": 0.472}, "spin_in_its_sphere_in_HSE06": {"s": 0.015, "p": 0.406}, "isotropic_a_MHz": {"HSE06": 21.2, "DD-PBE0": 15.2, "r²SCAN": 36.6, "PBEsol": 11.7, "PBEsol on the mesh": 11.9}, "core's_part_of_a_in_HSE06_MHz": -30.4, "axial_b_MHz": {"HSE06": 29.1, "DD-PBE0": 26.3, "r²SCAN": 28.2, "PBEsol": 22.3, "PBEsol on the mesh": 22.5}, "principal_values_in_HSE06_MHz": [79.4, -9.19, -6.72], "axis_of_b_in_HSE06": "0.00 0.71 0.71", "quadrupole_coupling_eQVzz/h_MHz": {"HSE06": -3.6, "DD-PBE0": -3.29, "r²SCAN": -3.42, "PBEsol": -2.85, "PBEsol on the mesh": -2.88}, "η_in_HSE06": 0.8}, {"nucleus": "⁹Be", "count": 1, "role": "the defect's own", "place_Å": "1.16 -0.41 0.41", "from_the_nearest_atom_with_the_most_spin_Å": 1.54, "neighbours": "1 N at 1.54 Å and 2 P at 2.15 Å", "spin_on_each_atom": {"HSE06": -0.01, "DD-PBE0": -0.006, "r²SCAN": -0.012, "PBEsol": -0.003, "PBEsol on the mesh": -0.003}, "spin_in_its_sphere_in_HSE06": {"s": -0.005, "p": -0.012}, "isotropic_a_MHz": {"HSE06": 6.8, "DD-PBE0": 5.53, "r²SCAN": 7.54, "PBEsol": 4.17, "PBEsol on the mesh": 4.41}, "axial_b_MHz": {"HSE06": -1.28, "DD-PBE0": -1.16, "r²SCAN": -1.22, "PBEsol": -1.03, "PBEsol on the mesh": -1.03}, "principal_values_in_HSE06_MHz": [8.44, 7.72, 4.24], "axis_of_b_in_HSE06": "0.95 0.23 -0.23", "quadrupole_coupling_eQVzz/h_MHz": {"HSE06": 1.95, "DD-PBE0": 1.91, "r²SCAN": 1.87, "PBEsol": 1.86, "PBEsol on the mesh": 1.86}, "η_in_HSE06": 0.62}, {"nucleus": "¹¹⁵In", "count": 2, "place_Å": "-2.41 -3.34 0.32", "from_the_nearest_atom_with_the_most_spin_Å": 3.36, "neighbours": "4 P at 2.53 to 2.59 Å", "spin_on_each_atom": {"HSE06": 0.059, "DD-PBE0": 0.059, "r²SCAN": 0.057, "PBEsol": 0.058, "PBEsol on the mesh": 0.058}, "spin_in_its_sphere_in_HSE06": {"s": 0.015, "p": 0.053, "d": 0.007}, "isotropic_a_MHz": {"HSE06": 317, "DD-PBE0": 308, "r²SCAN": 312, "PBEsol": 309, "PBEsol on the mesh": 314}, "axial_b_MHz": {"HSE06": 33.1, "DD-PBE0": 33.1, "r²SCAN": 33.4, "PBEsol": 31.9, "PBEsol on the mesh": 31.8}, "principal_values_in_HSE06_MHz": [383, 285, 283], "axis_of_b_in_HSE06": "0.58 0.53 0.61"}, {"nucleus": "³¹P", "count": 2, "place_Å": "2.11 -1.65 -1.06", "from_the_nearest_atom_with_the_most_spin_Å": 3.16, "neighbours": "1 Be at 2.15 Å and 3 In at 2.54 to 2.56 Å", "spin_on_each_atom": {"HSE06": 0.033, "DD-PBE0": 0.036, "r²SCAN": 0.037, "PBEsol": 0.038, "PBEsol on the mesh": 0.039}, "spin_in_its_sphere_in_HSE06": {"s": 0.005, "p": 0.018}, "isotropic_a_MHz": {"HSE06": 97.0, "DD-PBE0": 96.0, "r²SCAN": 105, "PBEsol": 99.8, "PBEsol on the mesh": 98.8}, "axial_b_MHz": {"HSE06": 11.9, "DD-PBE0": 12.5, "r²SCAN": 12.5, "PBEsol": 12.9, "PBEsol on the mesh": 13.4}, "principal_values_in_HSE06_MHz": [121, 85.5, 84.8], "axis_of_b_in_HSE06": "0.74 -0.45 -0.51"}, {"nucleus": "³¹P", "count": 1, "place_Å": "-0.96 -1.80 1.80", "from_the_nearest_atom_with_the_most_spin_Å": 1.62, "neighbours": "1 N at 1.62 Å and 3 In at 2.59 to 2.60 Å", "spin_on_each_atom": {"HSE06": 0.091, "DD-PBE0": 0.109, "r²SCAN": 0.092, "PBEsol": 0.121, "PBEsol on the mesh": 0.119}, "spin_in_its_sphere_in_HSE06": {"s": -0.004, "p": 0.007, "d": 0.026}, "isotropic_a_MHz": {"HSE06": -90.8, "DD-PBE0": -68.6, "r²SCAN": -64.5, "PBEsol": -36.7, "PBEsol on the mesh": -37.4}, "axial_b_MHz": {"HSE06": 16.7, "DD-PBE0": 21.9, "r²SCAN": 18.4, "PBEsol": 25.8, "PBEsol on the mesh": 25.2}, "principal_values_in_HSE06_MHz": [-112, -103, -57.4], "axis_of_b_in_HSE06": "0.00 0.71 0.71"}, {"nucleus": "¹¹⁵In", "count": 1, "place_Å": "0.63 -3.26 3.26", "from_the_nearest_atom_with_the_most_spin_Å": 3.66, "neighbours": "4 P at 2.56 to 2.60 Å", "spin_on_each_atom": {"HSE06": 0.003, "DD-PBE0": 0.004, "r²SCAN": 0.003, "PBEsol": 0.004, "PBEsol on the mesh": 0.004}, "spin_in_its_sphere_in_HSE06": {"s": -0.002, "p": -0.001, "d": 0.003}, "isotropic_a_MHz": {"HSE06": -68.2, "DD-PBE0": -64.5, "r²SCAN": -74.8, "PBEsol": -66.1, "PBEsol on the mesh": -65.8}, "axial_b_MHz": {"HSE06": -0.94, "DD-PBE0": -0.71, "r²SCAN": -0.95, "PBEsol": -0.45, "PBEsol on the mesh": -0.47}, "principal_values_in_HSE06_MHz": [-70.1, -67.8, -66.7], "axis_of_b_in_HSE06": "0.71 -0.50 0.50"}, {"nucleus": "³¹P", "count": 2, "place_Å": "-3.85 -1.82 4.78", "from_the_nearest_atom_with_the_most_spin_Å": 5.47, "neighbours": "4 In at 2.53 to 2.56 Å", "spin_on_each_atom": {"HSE06": 0.022, "DD-PBE0": 0.024, "r²SCAN": 0.025, "PBEsol": 0.027, "PBEsol on the mesh": 0.028}, "spin_in_its_sphere_in_HSE06": {"s": 0.001, "p": 0.011}, "isotropic_a_MHz": {"HSE06": 27.0, "DD-PBE0": 27.1, "r²SCAN": 32.2, "PBEsol": 30.4, "PBEsol on the mesh": 30.8}, "axial_b_MHz": {"HSE06": 7.88, "DD-PBE0": 8.61, "r²SCAN": 8.48, "PBEsol": 9.26, "PBEsol on the mesh": 9.68}, "principal_values_in_HSE06_MHz": [42.7, 19.5, 18.7], "axis_of_b_in_HSE06": "-0.66 -0.30 0.69"}, {"nucleus": "³¹P", "count": 2, "place_Å": "-0.85 -4.72 -1.14", "from_the_nearest_atom_with_the_most_spin_Å": 4.43, "neighbours": "4 In at 2.54 to 2.56 Å", "spin_on_each_atom": {"HSE06": 0.013, "DD-PBE0": 0.016, "r²SCAN": 0.016, "PBEsol": 0.02, "PBEsol on the mesh": 0.018}, "spin_in_its_sphere_in_HSE06": {"s": 0.001, "p": 0.007}, "isotropic_a_MHz": {"HSE06": 15.7, "DD-PBE0": 16.0, "r²SCAN": 19.6, "PBEsol": 17.5, "PBEsol on the mesh": 19.0}, "axial_b_MHz": {"HSE06": 4.8, "DD-PBE0": 5.85, "r²SCAN": 5.53, "PBEsol": 7.02, "PBEsol on the mesh": 6.23}, "principal_values_in_HSE06_MHz": [25.3, 11.2, 10.7], "axis_of_b_in_HSE06": "-0.30 0.55 0.78"}], "agreement_between_methods": {"about": "Each is against HSE06. The overlap is 1 − Σ|s − s′|/Σ(|s| + |s′|) over all atoms, and is 1 where their spins are the same. The counts and the mean are over the shells above that have a principal value of 5 MHz or more in HSE06, and the mean is of the changes' sizes, in the principal value whose axis lies nearest to that of HSE06's largest.", "DD-PBE0": {"overlap_of_the_atoms'_spins": 0.94, "shells_with_the_same_sign_of_a": "8 of 8", "same_strongest_shell": true, "mean_change_in_the_largest_principal_value_percent": 9}, "r²SCAN": {"overlap_of_the_atoms'_spins": 0.97, "shells_with_the_same_sign_of_a": "8 of 8", "same_strongest_shell": true, "mean_change_in_the_largest_principal_value_percent": 13}, "PBEsol": {"overlap_of_the_atoms'_spins": 0.87, "shells_with_the_same_sign_of_a": "8 of 8", "same_strongest_shell": true, "mean_change_in_the_largest_principal_value_percent": 19}}, "host_crystal": {"space_group": "F-43m", "primitive_cell_Å": ["2.9534 -2.9534 0.0000", "-2.9534 0.0000 -2.9533", "2.9534 2.9534 0.0000"], "supercell_matrix": [[-3, -6, -3], [-3, 0, 3], [-3, 0, -3]], "nearest_image_Å": 17.7}, "run_times": ["a rough start in PBEsol or PBEsol+U, an HSE06 relaxation, and the couplings in HSE06 and then in the three other methods, and in PBEsol on a mesh, in VASP (216 atoms): 42,361 s on 32 vCPUs (AMD EPYC)."]}